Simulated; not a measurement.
{"formula": "PtTeCl", "space_group": "P4_2/mmc", "property": "plasma frequency and Fermi velocity", "method": {"name": "r²SCAN+rVV10", "program": "The DFT code and BoltzTraP2 26.3.1", "known_error": "In our tests on 28 metals, its plasma frequencies missed the measured ones by 13% in the median and were mostly too high, most of all in the magnets Fe and FeSn, at 1.7 and 2.6 times the measured."}, "notes": ["BoltzTraP2 interpolated the bands from 180 irreducible k-points. The sums over the Fermi surface are at 300 K, without spin–orbit coupling. The plasma frequency is Drude's, unscreened. All electrons are taken to have one mean free path λ, which isn't calculated. Correlations that make electrons heavier are left out."], "caution": "Some of these results are doubtful; see the notes after them.", "structure": {"cell": {"a": 7.389, "c": 5.647}, "sites": [["Pt", "4j", 0.2572, 0, 0], ["Te", "4l", 0.2363, 0, 0.5], ["Cl", "4k", 0.2296, 0.5, 0.5]], "relaxed_in": "r²SCAN+rVV10", "starting_structure": "a calculated one from the Open Quantum Materials Database"}, "values": {"plasma_frequency_eV": 4.76, "rms_fermi_velocity_1e5_m_per_s": 9.58, "resistivity_times_mean_free_path_1e-16_ohm_m2": 22.2, "lowest_plasma_frequency_eV": 1.53, "highest_plasma_frequency_eV": 7.96, "resistivity_times_mean_free_path_along_best_axis_1e-16_ohm_m2": 8.55, "resistivity_times_mean_free_path_along_worst_axis_1e-16_ohm_m2": 109}, "ground_state": {"method": "r²SCAN+rVV10", "program": "dft", "energy_above_hull_meV_per_atom": 0, "magnetic_order": "none"}, "notes_on_the_results": {"notes": ["The plasma frequency is 1.53 eV in the ab plane and 7.96 along c, with a root mean square of 4.76. On their own k-mesh, these sums have 0.24 states per eV and atom at the Fermi level.", "The resistivity times λ is 109 × 10⁻¹⁶ Ω m² in the ab plane and 8.55 along c, with a harmonic mean of 22.2.", "Its free electrons move almost only along one direction. Such a metal often opens a gap by a Peierls distortion, which needs a larger cell or less symmetry than the relaxation allows."]}, "run_times": {"this_property": ["r²SCAN+rVV10 single point with band energies, 5 runs (12 atoms, 144 k-points): from 5 s (bands at 36 k-points) to 40 s (bands at 320 k-points) on 16 vCPUs, summing to 94 s.", "BoltzTraP2, band interpolation and Boltzmann transport, 3 runs (12 atoms, 8 bands): from 3 s (80 irreducible k-points) to 5 s (180 irreducible k-points) on 4 vCPUs (AMD EPYC), summing to 12 s.", "Together these used 26 vCPU-minutes."]}}